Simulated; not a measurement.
{"material": "Cu(111) on CaTiO₃(001) (orthorhombic perovskite structure)", "family": "metal films on oxides and halides", "design": {"metal": "Cu(111)", "substrate": "CaTiO3(001)"}, "interface": "Cu(111) on CaTiO₃(001) (orthorhombic perovskite structure)", "metal_structure": "fcc", "model": "A clean film on a clean face, at 0 K. It is strained to a common cell with at least six of its atoms to a layer, and never to a smaller one or a multiple of that, even where the two lattices match, so it usually meets the face at many different sites. The work of adhesion is the work to part them, or twice the metal's surface energy if that is less. The contact angle follows from it by the Young–Dupré equation.", "method": "r²SCAN+rVV10 with PAW at 450 eV, in the DFT code. The learned potential PET-MAD searched for the face's reconstruction and the film's placing, and DFT relaxed the lowest that it found, with the ceramic's lower half held and the film's outer layers rigid. There is no dipole correction. Each material's crystal and surface energy, and an insulator's band edges, were calculated once beforehand, and aren't among this design's timed runs.", "check_against_measurements": {"summary": "The work of adhesion was compared with published wetting, mostly read at second hand (Harding 1970, Ogino 1973, Li 1992, Gladkikh 2015, and others). Nearly all is of liquid drops, whose works were divided by 0.78, the median ratio of the liquids' measured tensions to the calculated surface energies. On 46 pairs, changes were 0.73 J/m² off, against 0.84 for predicting none, but changes of substrate alone were no better than predicting none, and Fe, Co and Ni on silica came out about 1 J/m² too low. So the least change is supported only for a change of metal. A single contact angle, fitted to all pairs, does better, at 0.60. Pairs that reacted in the laboratory were left out, though some are allowed here, such as Ti on MgO. The angle was not scored, and the height and the barrier are unchecked. Three pairs that were found later, on Y₂O₃ and BaTiO₃, were missed by 0.4 to 0.6 J/m², and leave those figures nearly as they are. Only 16 of the listed crystals were compared, so the rest are unchecked, as are films of Sb, Bi and compounds.", "properties": {"work of adhesion": {"bar": "missed, with an error in a change of 0.73 J/m² where at most 0.45 was allowed, and 73% of signs right where 80% were needed", "least_change_taken_as_resolved": "0.8 J/m²"}}, "failed": {"a work of adhesion's change between two substrates": "an error in a change of 0.68 J/m², against a bar of 0.45 and 0.60 for predicting no change"}}, "warnings": ["A barrier below about 1 eV may be no barrier at all, since r²SCAN's Fermi level stops near its own conduction edge, which lies up to 0.8 eV below HSE06's.", "There is no Hubbard U, and no spin unless the metal is a magnet, so electrons that pass to the oxide's cations are poorly described."], "work_of_adhesion_J_per_m2": 0.94, "work_to_part_J_per_m2": 0.94, "work_to_part_before_sides_relax_J_per_m2": 1.14, "work_to_part_by_PET_MAD_J_per_m2": 0.61, "given_back_as_sides_relax_J_per_m2": {"film": 0.07, "ceramic": 0.13}, "contact_angle_degrees": 119, "metal_surface_energy_J_per_m2": 1.85, "ceramic_surface_energy_mean_of_both_faces_J_per_m2": 1.35, "first_layer_above_highest_ceramic_atom_angstrom": 1.98, "first_layer_to_nearest_ceramic_atom": {"Cu–O": {"least_angstrom": 1.97, "mean_angstrom": 2.69, "film_atoms": 15, "film_atoms_near_the_least": 4, "near_means_within_angstrom": 0.35}, "Cu–Ca": {"least_angstrom": 2.95, "mean_angstrom": 3.39, "film_atoms": 15, "film_atoms_near_the_least": 6, "near_means_within_angstrom": 0.35}, "Cu–Ti": {"least_angstrom": 3.06, "mean_angstrom": 3.58, "film_atoms": 15, "film_atoms_near_the_least": 5, "near_means_within_angstrom": 0.35}}, "in_the_top_angstrom_of_a_cell_of_the_bare_face": "4 O, 2 Ca and 2 Ti", "area_angstrom2": 82.7, "film_principal_strains": [0.0621, -0.0546], "angle_as_laid_between_film_shortest_in_plane_bond_and_face_shortest_repeat_degrees": 25.0, "k_mesh": [4, 3, 1], "electron_barrier_with_HSE06_edges_eV": 0.29, "ceramic_HSE06_gap_on_its_mesh_eV": 3.94, "barrier_range_over_the_middle_atoms_eV": 0.56, "barrier_definition": "The bulk's HSE06 conduction edge, lined up on the electrostatic potential at the slab's middle atoms, less the slab's r²SCAN+rVV10 Fermi level. The range is the span of those atoms' line-ups. That span is between single sites of a thin, relaxed slab, and isn't the mean's error. In 173 test designs the innermost atoms alone moved the mean by at most about 0.25 eV.", "bulk_HSE06_and_r2SCAN_edges_seconds_on_16_CPUs": 83, "crystals": ["CaTiO₃ is indexed in Pnma, with a = 5.435 Å, b = 7.608 Å, c = 5.350 Å, as DFT relaxed it. It started from the Crystallography Open Database's entry 1567488, which PET-MAD relaxed first."], "structure_relaxed_by_PET_MAD": {"cell_angstrom": [[0.0, 7.608, 0.0], [-10.869, 0.0, 0.0], [0.0, 0.0, 29.128]], "elements": ["O", "O", "O", "O", "O", "O", "Ca", "Ca", "Ti", "Ti", "Ti", "Ti", "Ca", "Ca", "O", "O", "O", "O", "O", "O", "O", "O", "O", "O", "O", "O", "Ca", "Ca", "Ti", "Ti", "Ti", "Ti", "Ca", "Ca", "O", "O", "O", "O", "O", "O", "O", "O", "O", "O", "O", "O", "Ca", "Ca", "Ti", "Ti", "Ti", "Ti", "Ca", "Ca", "O", "O", "O", "O", "O", "O", "O", "O", "O", "O", "O", "O", "Ca", "Ca", "Ti", "Ti", "Ti", "Ti", "Ca", "Ca", "O", "O", "O", "O", "O", "O", "Cu", "Cu", "Cu", "Cu", "Cu", "Cu", "Cu", "Cu", "Cu", "Cu", "Cu", "Cu", "Cu", "Cu", "Cu", "Cu", "Cu", "Cu", "Cu", "Cu", "Cu", "Cu", "Cu", "Cu", "Cu", "Cu", "Cu", "Cu", "Cu", "Cu", "Cu", "Cu", "Cu", "Cu", "Cu", "Cu", "Cu", "Cu", "Cu", "Cu", "Cu", "Cu", "Cu", "Cu", "Cu", "Cu", "Cu", "Cu", "Cu", "Cu", "Cu", "Cu", "Cu", "Cu", "Cu", "Cu", "Cu", "Cu", "Cu", "Cu"], "positions_angstrom": [[-0.917, 3.744, 5.5], [-6.352, 3.744, 5.5], [-0.917, 0.058, 5.5], [-6.352, 0.058, 5.5], [-2.886, 5.705, 5.98], [-8.32, 5.705, 5.98], [-5.208, 1.901, 6.401], [-10.643, 1.901, 6.401], [-2.404, 7.555, 6.432], [-7.839, 7.555, 6.432], [-2.404, 3.855, 6.432], [-7.839, 3.855, 6.432], [-10.681, 5.705, 6.199], [-5.246, 5.705, 6.199], [-2.844, 1.901, 6.447], [-8.278, 1.901, 6.447], [-4.314, 3.99, 7.495], [-9.748, 3.99, 7.495], [-4.314, 7.42, 7.495], [-9.749, 7.42, 7.495], [-1.641, 4.058, 8.058], [-7.075, 4.058, 8.058], [-1.641, 7.352, 8.058], [-7.075, 7.352, 8.058], [-0.138, 1.902, 8.684], [-5.572, 1.902, 8.684], [-2.866, 5.705, 9.132], [-8.301, 5.705, 9.132], [-5.295, 0.014, 9.054], [-10.73, 0.014, 9.054], [-5.295, 3.789, 9.054], [-10.73, 3.789, 9.054], [-2.463, 1.901, 9.134], [-7.897, 1.901, 9.134], [-5.307, 5.705, 9.452], [-10.742, 5.705, 9.452], [-3.856, 3.496, 10.22], [-9.291, 3.496, 10.22], [-3.856, 0.308, 10.22], [-9.291, 0.308, 10.22], [-1.138, 3.522, 10.74], [-6.57, 3.527, 10.745], [-1.14, 0.286, 10.733], [-6.574, 0.285, 10.738], [-2.616, 5.705, 11.446], [-8.053, 5.709, 11.454], [-5.181, 1.902, 11.742], [-10.608, 1.9, 11.736], [-2.609, 0.011, 11.84], [-8.037, 0.011, 11.849], [-2.606, 3.793, 11.841], [-8.04, 3.791, 11.855], [-0.152, 5.714, 11.725], [-5.591, 5.699, 11.712], [-2.876, 1.905, 12.218], [-8.29, 1.907, 12.232], [-4.396, 4.082, 12.871], [-9.837, 4.057, 12.836], [-4.418, 7.344, 12.828], [-9.829, 7.364, 12.853], [-1.688, 4.017, 13.471], [-7.112, 4.032, 13.485], [-1.678, 7.395, 13.456], [-7.12, 7.394, 13.48], [-0.185, 1.902, 14.238], [-5.61, 1.907, 14.246], [-2.618, 5.709, 14.774], [-8.058, 5.715, 14.787], [-5.257, 7.581, 14.4], [-10.706, 7.577, 14.407], [-5.268, 3.839, 14.423], [-10.709, 3.836, 14.391], [-2.524, 1.911, 14.52], [-7.959, 1.898, 14.559], [-5.569, 5.731, 14.941], [-0.128, 5.713, 14.831], [-3.824, 3.626, 15.521], [-9.257, 3.643, 15.479], [-3.757, 0.154, 15.413], [-9.255, 0.165, 15.521], [-9.943, 8.365, 17.368], [-12.081, 9.471, 17.491], [-3.414, 7.961, 17.356], [-5.638, 8.879, 17.458], [-7.706, 10.002, 17.605], [-9.91, 10.942, 17.357], [-12.097, 11.983, 17.517], [-3.401, 10.56, 17.389], [-5.655, 11.401, 17.504], [-7.752, 12.529, 17.635], [-9.981, 5.851, 17.533], [-12.125, 6.934, 17.535], [-3.375, 13.064, 17.67], [-5.632, 6.289, 17.336], [-7.722, 7.461, 17.481], [-9.167, 7.083, 19.51], [-11.316, 8.144, 19.515], [-2.635, 6.648, 19.583], [-4.819, 7.572, 19.435], [-6.991, 8.634, 19.558], [-9.202, 9.599, 19.48], [-11.32, 10.67, 19.504], [-2.665, 9.13, 19.45], [-4.814, 10.12, 19.491], [-6.988, 11.182, 19.602], [-9.208, 12.129, 19.532], [-11.357, 5.593, 19.555], [-2.654, 11.64, 19.551], [-4.845, 12.656, 19.532], [-6.968, 6.137, 19.546], [-8.41, 5.778, 21.572], [-10.583, 6.792, 21.572], [-1.888, 5.27, 21.572], [-4.062, 6.285, 21.572], [-6.236, 7.299, 21.572], [-8.41, 8.313, 21.572], [-10.583, 9.328, 21.572], [-1.888, 7.806, 21.572], [-4.062, 8.821, 21.572], [-6.236, 9.835, 21.572], [-8.41, 10.849, 21.572], [-10.583, 11.864, 21.572], [-1.888, 10.342, 21.572], [-4.062, 11.356, 21.572], [-6.236, 12.371, 21.572], [-9.859, 8.144, 23.628], [-12.033, 9.159, 23.628], [-3.337, 7.637, 23.628], [-5.511, 8.652, 23.628], [-7.685, 9.666, 23.628], [-9.859, 10.68, 23.628], [-12.033, 11.695, 23.628], [-3.337, 10.173, 23.628], [-5.511, 11.188, 23.628], [-7.685, 12.202, 23.628], [-9.859, 5.608, 23.628], [-12.033, 6.623, 23.628], [-3.337, 12.709, 23.628], [-5.511, 6.116, 23.628], [-7.685, 7.13, 23.628]]}, "structure_relaxed_by_DFT": {"cell_angstrom": [[0.0, 7.608, 0.0], [-10.869, 0.0, 0.0], [0.0, 0.0, 29.128]], "elements": ["O", "O", "O", "O", "O", "O", "Ca", "Ca", "Ti", "Ti", "Ti", "Ti", "Ca", "Ca", "O", "O", "O", "O", "O", "O", "O", "O", "O", "O", "O", "O", "Ca", "Ca", "Ti", "Ti", "Ti", "Ti", "Ca", "Ca", "O", "O", "O", "O", "O", "O", "O", "O", "O", "O", "O", "O", "Ca", "Ca", "Ti", "Ti", "Ti", "Ti", "Ca", "Ca", "O", "O", "O", "O", "O", "O", "O", "O", "O", "O", "O", "O", "Ca", "Ca", "Ti", "Ti", "Ti", "Ti", "Ca", "Ca", "O", "O", "O", "O", "O", "O", "Cu", "Cu", "Cu", "Cu", "Cu", "Cu", "Cu", "Cu", "Cu", "Cu", "Cu", "Cu", "Cu", "Cu", "Cu", "Cu", "Cu", "Cu", "Cu", "Cu", "Cu", "Cu", "Cu", "Cu", "Cu", "Cu", "Cu", "Cu", "Cu", "Cu", "Cu", "Cu", "Cu", "Cu", "Cu", "Cu", "Cu", "Cu", "Cu", "Cu", "Cu", "Cu", "Cu", "Cu", "Cu", "Cu", "Cu", "Cu", "Cu", "Cu", "Cu", "Cu", "Cu", "Cu", "Cu", "Cu", "Cu", "Cu", "Cu", "Cu"], "positions_angstrom": [[-0.917, 3.744, 5.5], [-6.352, 3.744, 5.5], [-0.917, 0.058, 5.5], [-6.352, 0.058, 5.5], [-2.886, 5.705, 5.98], [-8.32, 5.705, 5.98], [-5.208, 1.901, 6.401], [-10.643, 1.901, 6.401], [-2.404, 7.555, 6.432], [-7.839, 7.555, 6.432], [-2.404, 3.855, 6.432], [-7.839, 3.855, 6.432], [-10.681, 5.705, 6.199], [-5.246, 5.705, 6.199], [-2.844, 1.901, 6.447], [-8.278, 1.901, 6.447], [-4.314, 3.99, 7.495], [-9.748, 3.99, 7.495], [-4.314, 7.42, 7.495], [-9.749, 7.42, 7.495], [-1.641, 4.058, 8.058], [-7.075, 4.058, 8.058], [-1.641, 7.352, 8.058], [-7.075, 7.352, 8.058], [-0.138, 1.902, 8.684], [-5.572, 1.902, 8.684], [-2.866, 5.705, 9.132], [-8.301, 5.705, 9.132], [-5.295, 0.014, 9.054], [-10.73, 0.014, 9.054], [-5.295, 3.789, 9.054], [-10.73, 3.789, 9.054], [-2.463, 1.901, 9.134], [-7.897, 1.901, 9.134], [-5.307, 5.705, 9.452], [-10.742, 5.705, 9.452], [-3.856, 3.496, 10.22], [-9.291, 3.496, 10.22], [-3.856, 0.308, 10.22], [-9.291, 0.308, 10.22], [-1.132, 3.513, 10.708], [-6.566, 3.517, 10.712], [-1.133, 0.287, 10.705], [-6.567, 0.287, 10.71], [-2.61, 5.702, 11.426], [-8.043, 5.705, 11.433], [-5.182, 1.9, 11.756], [-10.607, 1.899, 11.748], [-2.605, 0.008, 11.836], [-8.03, 0.009, 11.849], [-2.602, 3.792, 11.835], [-8.034, 3.792, 11.85], [-0.16, 5.713, 11.746], [-5.6, 5.697, 11.737], [-2.851, 1.9, 12.196], [-8.27, 1.901, 12.214], [-4.381, 4.062, 12.838], [-9.818, 4.053, 12.818], [-4.396, 7.35, 12.806], [-9.808, 7.359, 12.834], [-1.666, 4.018, 13.444], [-7.088, 4.03, 13.456], [-1.653, 7.383, 13.431], [-7.092, 7.38, 13.454], [-0.152, 1.898, 14.197], [-5.577, 1.9, 14.223], [-2.597, 5.699, 14.759], [-8.039, 5.705, 14.77], [-5.219, 7.575, 14.404], [-10.673, 7.578, 14.406], [-5.226, 3.828, 14.42], [-10.678, 3.831, 14.394], [-2.482, 1.903, 14.486], [-7.922, 1.894, 14.533], [-5.512, 5.715, 14.874], [-0.092, 5.708, 14.803], [-3.753, 3.618, 15.458], [-9.212, 3.635, 15.438], [-3.698, 0.144, 15.369], [-9.208, 0.17, 15.477], [-9.941, 8.352, 17.32], [-12.066, 9.471, 17.454], [-3.41, 7.941, 17.312], [-5.625, 8.889, 17.427], [-7.686, 10.01, 17.565], [-9.904, 10.938, 17.314], [-12.084, 11.988, 17.494], [-3.386, 10.552, 17.35], [-5.63, 11.423, 17.495], [-7.737, 12.525, 17.595], [-9.967, 5.844, 17.515], [-12.108, 6.932, 17.506], [-3.373, 13.052, 17.631], [-5.622, 6.315, 17.348], [-7.714, 7.46, 17.461], [-9.161, 7.08, 19.475], [-11.307, 8.141, 19.475], [-2.633, 6.639, 19.537], [-4.809, 7.587, 19.418], [-6.984, 8.634, 19.523], [-9.189, 9.592, 19.428], [-11.311, 10.671, 19.47], [-2.658, 9.122, 19.413], [-4.803, 10.125, 19.457], [-6.983, 11.18, 19.563], [-9.2, 12.122, 19.492], [-11.35, 5.594, 19.524], [-2.65, 11.632, 19.514], [-4.833, 12.664, 19.503], [-6.967, 6.132, 19.515], [-8.418, 5.775, 21.529], [-10.592, 6.789, 21.529], [-1.896, 5.268, 21.529], [-4.07, 6.282, 21.529], [-6.244, 7.296, 21.529], [-8.418, 8.311, 21.529], [-10.592, 9.325, 21.529], [-1.896, 7.804, 21.529], [-4.07, 8.818, 21.529], [-6.244, 9.832, 21.529], [-8.418, 10.847, 21.529], [-10.592, 11.861, 21.529], [-1.896, 10.34, 21.529], [-4.07, 11.354, 21.529], [-6.244, 12.368, 21.529], [-9.867, 8.142, 23.585], [-12.041, 9.156, 23.585], [-3.346, 7.634, 23.585], [-5.52, 8.649, 23.585], [-7.693, 9.663, 23.585], [-9.867, 10.678, 23.585], [-12.041, 11.692, 23.585], [-3.346, 10.17, 23.585], [-5.52, 11.185, 23.585], [-7.693, 12.199, 23.585], [-9.867, 5.606, 23.585], [-12.041, 6.62, 23.585], [-3.346, 12.706, 23.585], [-5.52, 6.113, 23.585], [-7.693, 7.127, 23.585]]}, "run_times": ["search of a film's placings with PET-MAD (140 atoms): 118 s on 16 vCPUs (AMD EPYC).", "r²SCAN+rVV10 relaxation of a slab, 5 runs (60 to 140 atoms): 40 to 444 s each on 16 vCPUs (AMD EPYC, Intel Xeon).", "r²SCAN+rVV10 levels of a slab (140 atoms): 319 s on 16 vCPUs (AMD EPYC)."]}